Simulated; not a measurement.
{"step": "cyclo[CH2CH2CH2CH2CH]* → cyclo[CH2CH2CH2CHCH]* + H*", "face": "Co(0001)", "about": "Part of a network of reactions for the thermal atomic layer deposition of Co on itself. The slab was cut from the crystal at rev-vdW-DF2's lattice (a = 2.478, c = 4.003 Å), and is 6.0 Å thick, with its lowest 50% of atoms held. It's a magnet in rev-vdW-DF2, with up to 1.7 μB on an atom, and the learned potentials that proposed its structures take no spin. In rev-vdW-DF2's tests of this slab with Cl, CO and an adatom, a finer k-mesh than the energies' moved an energy of adsorption by up to 0.02 eV (1.2%), a wider cell (where the site was the same) by 0.01 eV (0.7%), and more held layers by 0.02 eV (0.9%), where the percentages are of those energies' mean size. r²SCAN+rVV10 makes the clean slab a stronger magnet than rev-vdW-DF2 does (1.80 μB an atom against 1.67), and can stand apart on it: counted from CH₄ and H₂, it puts a C atom 0.67 eV higher, against at most 0.13 on the pure metals without spin.", "method": "Plane-wave PAW DFT in our DFT code. rev-vdW-DF2 made the structures and vibrations, from starts that learned potentials proposed, and r²SCAN+rVV10, optB88-vdW and RPBE are single points on those structures. optB88-vdW is close kin to rev-vdW-DF2, so their agreement shows little, and RPBE has no dispersion, so it binds large fragments too weakly. A star marks what is adsorbed. Each fragment is alone in its cell on a clean face, where a film that grows is crowded and rough. Energies are electronic, with no zero-point energy unless they say so. The slab is Co64, with its lowest 32 atoms held, in a cell of 0.85 nm² by 22.5 Å, with a dipole correction. Its k-mesh is 2×2 shifted for structures and 3×3 shifted for energies, which are extrapolated from a Gaussian smearing of 0.2 eV. Each energy had a search for lower electronic states. rev-vdW-DF2's also tested for a magnet, and the other methods have spin only where it found one. Wavenumbers are with the slab held still, so by the reduced mass the stretch of a bond to one of its atoms is too low, by up to about half where that atom is much the lighter. Reactants and products are each at their lowest found, and apart, from runs that aren't among those timed here. Atoms count as bonded within 1.22 times the sum of their covalent radii plus 0.1 Å, and hollows of different stacking aren't told apart.", "search": "The learned potential PET-MAD began 18 scans and 40 guesses with the bonds half made, and refined the lowest, which it also tried at 24 other places. Another learned potential climbed from 32 copies of the lowest tops. DFT tried 2 of the lowest paths, and a lower one may exist. Moves between sites and conformers are taken to be faster than the step. One calculator jumped between all these structures, which is the likely cause of any warning on its trajectory's energy.", "known_errors": ["Against 15 barriers of small molecules on Ru, Rh, Ir and NiAl, derived from measurements (three are those of functionals that match molecular beams, one of them RPBE), the mean absolute error was 0.41 eV (46% of the mean size) in rev-vdW-DF2, 0.50 (55%) in r²SCAN+rVV10, 0.35 (39%) in optB88-vdW and 0.16 (18%) in RPBE. On average rev-vdW-DF2 put the 7 from the gas 0.56 eV (77%) too low, the 5 splittings on the surface 0.29 eV (31%) too low and the 3 recombinations 0.28 eV (22%) too high. In rev-vdW-DF2, 29 differences between them of over 0.2 eV (0.87 on average) were 58% off, and 86% had the right sign. So rev-vdW-DF2 missed our pass mark (0.2 eV and 25%, with differences under 50% off and 85% right in sign). RPBE met it. Trends between faces are barely tested. No measured case had a halogen, a precursor or a large ligand, or was on Mo or a silicide.", "A random 162 steps were searched again on PET-MAD alone, about three times as hard and from another seed. In rev-vdW-DF2 its top was over 0.1 eV lower (about 14% of a typical barrier) in 24, and that much higher in 11. Only 10 of the lower ones were converged saddles that lead to the products, and those were at most 0.5 eV lower.", "As a test of the program alone, VASP made r²SCAN+rVV10 single points on the same structures for 1099 steps of smaller fragments without spin. Its barriers differed from our DFT code's by a mean 0.004 eV (0.6% of their mean size), and by at most 0.03."], "outcome": "The top is a saddle that was converged on DFT's forces, with a negative curvature along its mode. DFT relaxations from its two sides gave the structures before and after it. Those could stop at 0.05 eV/Å, so either may be a shelf and no true minimum.", "top_above_the_reactants_eV": {"rev-vdW-DF2": 0.13, "r²SCAN+rVV10": 0.15, "optB88-vdW": 0.17, "RPBE": 0.22, "range": "0.09 eV, 54% of their mean size (0.04 eV without RPBE)"}, "reaction_energy_eV": {"rev-vdW-DF2": -0.4, "r²SCAN+rVV10": -0.38, "optB88-vdW": -0.36, "RPBE": -0.3, "range": "0.10 eV, 28% of their mean size (0.04 eV without RPBE)", "signs": "agree"}, "rates": {"about": "By transition-state theory, at kT/h over the highest in free energy of the top and the two sides, with no tunnelling, diffusion or count of equivalent paths. Where two fragments meet, a constant is per site, and is to be multiplied by both coverages. The adsorbate's atoms vibrate harmonically on a rigid slab, with imaginary modes and those under 50 cm⁻¹ raised to that, which understates the entropy of what is loosely bound.", "°C": [200, 300, 400], "forward": {"rev-vdW-DF2_zero_point_change_to_the_top_eV": -0.11, "rev-vdW-DF2_prefactor_over_the_top_at_300_°C_per_s": "6.0e+12", "log10_rate_constant_per_s": {"rev-vdW-DF2": [12.5, 12.6, 12.7], "r²SCAN+rVV10": [12.3, 12.4, 12.6], "optB88-vdW": [12.1, 12.3, 12.4], "RPBE": [11.6, 11.9, 12.1], "range": [0.9, 0.7, 0.6], "range_without_RPBE": [0.4, 0.3, 0.3]}}, "backward": {"rev-vdW-DF2_zero_point_change_to_the_top_eV": -0.01, "rev-vdW-DF2_prefactor_over_the_top_at_300_°C_per_s": "7.7e+12", "log10_rate_constant_per_s": {"rev-vdW-DF2": [7.3, 8.3, 9.0], "r²SCAN+rVV10": [7.3, 8.3, 9.1], "optB88-vdW": [7.3, 8.3, 9.1], "RPBE": [7.5, 8.5, 9.2], "range": [0.2, 0.2, 0.2], "range_without_RPBE": [0.0, 0.0, 0.1]}}}, "in_rev-vdW-DF2": {"apart": {"cyclo[CH2CH2CH2CH2CH]*": "C to 3 Co; C to 1 Co", "cyclo[CH2CH2CH2CHCH]*": "C to 2 Co (×2); H to 1 Co (×2)", "H*": "H to 3 Co"}, "along_the_path": {"before": {"eV_against_the_top_on_the_structures_mesh": -0.11, "parting_C12–H14_Å": 1.16, "bonded": "C to 3 Co; C to 1 Co; H to 1 Co"}, "top": {"eV_against_the_top_on_the_structures_mesh": 0.0, "parting_C12–H14_Å": 1.44, "bonded": "C to 2 Co; C to 1 Co; H to 1 Co"}, "after": {"eV_against_the_top_on_the_structures_mesh": -0.3, "parting_C12–H14_Å": 2.21, "bonded": "C to 2 Co; H to 1 Co; C to 1 Co; H to 3 Co"}}, "at_the_top": {"bonds_to_the_slab_Å": {"C1–Co(s)": [2.07, 2.22], "C12–Co(s)": [2.1], "H14–Co(s)": [1.61]}, "own_bonds_Å": {"C1–C3": 1.54, "C3–C6": 1.53, "C6–C9": 1.53, "C1–C12": 1.48, "C9–C12": 1.53}, "bader_charge_e": -0.33, "bader_charges_e": {"C1": -0.27, "C3": -0.0, "C6": 0.03, "C9": 0.05, "C12": -0.1}, "work_function_eV": {"clean": 5.21, "with_it": 4.0}, "d_band_centre_of_the_bonded_atoms_when_clean_eV": -1.39, "moment_of_the_cell_μB": {"clean": 106.89, "with_it": 105.84}, "largest_move_of_a_slab_atom_Å": 0.19, "wavenumbers_cm-1": "759i 73 86 119 169 214 245 325 451 558 628 723 812 833 869 898 902 983 1011 1024 1072 1083 1138 1141 1185 1192 1223 1260 1285 1297 1415 1422 1433 1608 2596 2649 2821 2922 2927 2982 2995 2998", "structure_Å": "C1 0.00 0.00 1.80; H2 -0.94 -0.62 1.94; C3 1.21 -0.57 2.56; H4 0.85 -1.23 3.37; H5 1.90 -1.23 1.97; C6 1.96 0.66 3.10; H7 2.56 0.44 4.00; H8 2.67 1.02 2.33; C9 0.87 1.70 3.33; H10 1.24 2.74 3.30; H11 0.39 1.55 4.31; C12 -0.18 1.40 2.26; H13 -1.21 1.71 2.49; H14 0.09 2.45 1.30; Co(s) -1.06 -0.86 0.05; Co(s) 0.19 1.29 0.19"}}, "run_times": ["a search for a fragment's poses with the learned potential PET-MAD (78 atoms): 778 s on 16 vCPUs (Intel Xeon).", "a search for a step's saddles with the learned potential PET-MAD (78 atoms): 732 s on 16 vCPUs (AMD EPYC).", "rev-vdW-DF2 search for a saddle and its ends in our DFT code, with the learned potential PET-MAD choosing the steps, 2 runs (78 atoms): 486 to 721 s each on 16 vCPUs (AMD EPYC, Intel Xeon).", "rev-vdW-DF2 relaxation of a slab in our DFT code (64 atoms): 82 s on 16 vCPUs (Intel Xeon).", "rev-vdW-DF2 single point on a slab in our DFT code, with a search for lower electronic states, 3 runs (64 to 78 atoms): 138 to 294 s each on 16 vCPUs (AMD EPYC, Intel Xeon).", "r²SCAN+rVV10 single point on a slab in our DFT code, with a search for lower electronic states, 2 runs (64 to 78 atoms): 241 to 304 s each on 16 vCPUs (AMD EPYC).", "optB88-vdW single point on a slab in our DFT code, with a search for lower electronic states, 2 runs (64 to 78 atoms): 231 to 277 s each on 16 vCPUs (Intel Xeon).", "RPBE single point on a slab in our DFT code, with a search for lower electronic states, 2 runs (64 to 78 atoms): 124 to 267 s each on 16 vCPUs (AMD EPYC).", "searches for saddles and their ends with a learned potential, and not DFT (78 atoms): 24 s on one shared H100.", "rev-vdW-DF2 force constants of an adsorbate by finite differences in our DFT code, 3 runs (78 atoms): 475 to 1,143 s each on 16 vCPUs (AMD EPYC, Intel Xeon)."]}